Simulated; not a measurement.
{"formula": "ThBr3Cl", "space_group": "C2/m", "property": "electric field gradients and quadrupole couplings", "method": {"name": "r²SCAN+rVV10", "program": "dft", "known_error": "In our tests on 74 crystals, 83 quadrupole couplings of various elements lay typically 10% from the measured ones, and within 25% four times in five, though small ones can be far off."}, "notes": ["The gradients are for atoms at rest. Vzz is the tensor's principal value of largest size. A coupling is the size of eQVzz/h, for the isotope's tabulated quadrupole moment Q (Stone, IAEA, INDC(NDS)-0833, 2021). A site's number counts its element's sites in the structure's order.", "Spin–orbit coupling is left out, which can move the gradients at and beside Th. In our tests it moved some heavy elements' by next to nothing, and Bi's in Bi₂Se₃ by over half.", "We haven't compared a gradient at Th with measurement, so the known error doesn't cover it.", "The remaining notes are on the crystal's structure and ground state.", "The gap of a halide in r²SCAN+rVV10 is typically 25 to 35% too narrow, by our tests."], "caution": "Some of these results are doubtful; see the notes after them.", "structure": {"cell": {"a": 11.521, "b": 8.921, "c": 6.443, "beta": 106.78}, "sites": [["Th", "4i", 0.1962, 0, 0.4321], ["Br", "4i", 0.075, 0, 0.7845], ["Br", "8j", 0.1426, 0.2994, 0.2454], ["Cl", "4i", 0.3643, 0, 0.2481]], "relaxed_in": "r²SCAN+rVV10", "starting_structure": "a calculated one, made by putting other elements into a structure from the Materials Project or the Crystallography Open Database and relaxing it with the learned potential PET-OMat"}, "values": {"sites": {"Th": {"Vzz_1e21_V_per_m2": -20.1, "asymmetry": 0.91, "isotope": "229Th", "quadrupole_coupling_size_MHz": 1510, "highest_NQR_line_MHz": 405}, "Br1": {"Vzz_1e21_V_per_m2": -12.3, "asymmetry": 0.56, "isotope": "79Br", "quadrupole_coupling_size_MHz": 92.2, "highest_NQR_line_MHz": 48.4}, "Br2": {"Vzz_1e21_V_per_m2": -12.6, "asymmetry": 0.8, "isotope": "79Br", "quadrupole_coupling_size_MHz": 93.9, "highest_NQR_line_MHz": 51.8}, "Cl": {"Vzz_1e21_V_per_m2": 2.26, "asymmetry": 0.12, "Vzz_axis": "towards a neighbouring Th", "isotope": "35Cl", "quadrupole_coupling_size_MHz": 4.47, "highest_NQR_line_MHz": 2.24}}}, "ground_state": {"method": "r²SCAN+rVV10", "program": "dft", "energy_above_hull_meV_per_atom": 46, "magnetic_order": "none"}, "notes_on_the_results": {"notes": ["By Löwdin's projections, Cl's p orbital along the axis of Vzz holds 1.71 electrons, and the two across it 1.81 each on average. These counts move charge from anions to cations, so they compare only between sites with like neighbours, and to about 0.03 electron. In our tests an imbalance of under 0.2 electron followed the gradient poorly.", "Where the asymmetry is near 1, Vzz's sign and axis say little.", "The remaining notes are on the crystal's structure and ground state.", "The crystal's relaxation moved far from the starting structure."]}, "run_times": {"this_property": ["r²SCAN+rVV10 single point with electric field gradients (10 atoms, 147 k-points): 9 s on 16 vCPUs (Intel Xeon).", "r²SCAN+rVV10 single point (10 atoms, 147 k-points): 10 s on 16 vCPUs (Intel Xeon).", "Together these used 5.1 vCPU-minutes."]}}